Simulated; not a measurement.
{"formula": "BaMgSnAs2", "space_group": "Cmc2_1", "property": "spin–orbit splittings at the band edges", "method": {"name": "r²SCAN with spin–orbit coupling", "program": "dft", "known_error": "In our tests on 11 semiconductors with no atom heavier than tellurium, r²SCAN's split-off energies were typically 5% under the measured ones (in Carrier and Wei, arXiv:cond-mat/0403409), while its gaps are usually too narrow, and its spin splittings have had only one test against measurement (Sakano et al., arXiv:1205.3005)."}, "notes": ["The bands, and so the gap, were made self-consistent with spin–orbit coupling, with no atom moved.", "Coordinates of k are in the reciprocal axes of the conventional cell."], "caution": "The crystal's structure or ground state is in some doubt; see the notes after the results.", "structure": {"cell": {"a": 4.304, "b": 15.207, "c": 9.142}, "sites": [["Ba", "4a", 0, 0.18, 0], ["Mg", "4a", 0, 0.4167, 0.18], ["Sn", "4a", 0, 0.0912, 0.378], ["As", "4a", 0, 0.1809, 0.6379], ["As", "4a", 0, 0.4819, 0.4474]], "relaxed_in": "r²SCAN+rVV10", "starting_structure": "a calculated one from the Open Quantum Materials Database"}, "values": {"r²SCAN_gap_without_the_coupling_eV": 0.98, "r²SCAN_gap_with_the_coupling_eV": 0.96, "valence_top_at": "near k = (0.01, 0.02, 0.4)", "conduction_bottom_at": "near k = (0, 0.92, 0)", "valence_spin_splitting_meV": 2, "conduction_spin_splitting_meV": 6, "conduction_spin_splitting_coefficient_α_eV_Å": 0.09}, "ground_state": {"method": "r²SCAN+rVV10", "program": "dft", "energy_above_hull_meV_per_atom": 59, "magnetic_order": "none"}, "notes_on_the_results": {"notes": ["Without the coupling, neither edge is a threefold level that lies clear of the other bands, so no split-off energy is given.", "Spins at the valence edge: the band's two branches lie 1.5 meV apart. The edge lies 0.072 Å⁻¹ from the zone-boundary point k = (0, 0, 0.5), where time reversal makes them meet, and 43 meV higher than the band there. That is more than the splitting, so the edge has been moved by something else, and no linear coefficient describes it.", "Spins at the conduction edge: the band's two branches lie 5.9 meV apart. The edge lies 0.034 Å⁻¹ from the zone-boundary point k = (0, 1, 0), where time reversal makes them meet, and 1.0 meV lower than the band there. Near that point they part by 2αk, with a linear coefficient α of 0.09 eV Å along [0 1 0] and next to nothing across it. The spins keep mostly to one axis, along [1 0 0]. Their component along it makes up 93% of their squared length, with each direction of k weighted by its splitting squared. Rashba's pattern makes up 25% of the spins' squared length, with the same weights.", "The remaining notes are on the crystal's structure and ground state.", "The crystal's relaxation moved far from the starting structure.", "At its size, the gap in r²SCAN+rVV10 is typically 20 to 40% too narrow, by our tests, and can be under half the real one."]}, "run_times": {"this_property": ["r²SCAN single point, 2 runs (10 atoms): 13 s (48 k-points) and 21 s (144 k-points) on 4 vCPUs (AMD EPYC).", "r²SCAN single point with band energies (10 atoms, 80 k-points, bands at 98 k-points): 13 s on 16 vCPUs (AMD EPYC).", "r²SCAN single point with band energies, 5 runs (10 atoms, 80 k-points): from 18 s (bands at 5 k-points) to 32 s (bands at 40 k-points) on 4 vCPUs (AMD EPYC), summing to 1.8 min.", "r²SCAN+SOC single point with band energies (10 atoms, 60 k-points, with a search for the band edges over many further k-points): 42 s on 16 vCPUs (AMD EPYC).", "Together these used 24 vCPU-minutes."]}}